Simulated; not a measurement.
{"formula": "Fe2MnSi", "space_group": "Fm-3m", "property": "relaxed structure and ground state", "method": {"name": "BLYP", "program": "dft", "in_general": "The crystal is relaxed with density functional theory in a plane-wave PAW code, using BLYP, a GGA functional, with spin. DFT starts from a learned potential's guess (PET-MAD or PET-OMat) where that lies near the starting structure, and from the starting structure too where the guess goes far. A few collinear magnetic orders are tried wherever a moment survives, and the relaxation keeps the starting symmetry unless such an order lowers it. All this is at 0 K, for perfectly ordered crystals, without zero-point energy, spin–orbit coupling, a Hubbard U or long-range dispersion forces."}, "structure": {"cell": {"a": 5.667}, "sites": [["Fe", "8c", 0.25, 0.25, 0.25], ["Mn", "4a", 0, 0, 0], ["Si", "4b", 0.5, 0.5, 0.5]], "relaxed_in": "BLYP", "starting_structure": "a calculated one from the Materials Project", "before_relaxation": {"space_group": "Fm-3m", "cell": {"a": 5.547}, "sites": [["Fe", "8c", 0.25, 0.25, 0.25], ["Mn", "4a", 0, 0, 0], ["Si", "4b", 0.5, 0.5, 0.5]]}}, "values": {"volume_Å3_per_atom": 11.37, "density_g_per_cm3": 7.11, "formation_energy_eV_per_atom": -0.167, "band_gap_eV": 0.0, "magnetic_order": "antiferromagnetic", "net_spin_moment_μB_per_formula_unit": 0.0, "largest_atomic_spin_moment_μB": 2.5}, "notes_on_the_results": {"notes": ["Relaxed Fe₂MnSi: space group Fm-3m, 4 atoms in the primitive cell, 11.37 Å³ per atom, 7.11 g/cm³", "Neighbours: Fe has 4 Si at 2.45 Å, 4 Mn at 2.45 Å and 6 Fe at 2.83 Å. Mn has 8 Fe at 2.45 Å and 6 Si at 2.83 Å. Si has 8 Fe at 2.45 Å and 6 Mn at 2.83 Å.", "Formation energy: −0.167 eV per atom, from ferromagnetic bcc Fe (space group Im-3m), α-Mn (space group I-43m, taken as ferrimagnetic, unlike the real metal) and Si (space group Fd-3m).", "Magnetism: antiferromagnetic, with no net moment. Spins are opposed in 1/4 of the Fe–Mn pairs at 2.45 Å and in half of the Fe–Fe pairs at 2.83 Å. The moments within atomic spheres, whose radii are about 0.4 of each atom's shortest bond and so grow with it, are Fe ±0.62, Mn ±2.50 μB.", "This is the lowest state found from 13 collinear starts. On the structure relaxed from parallel spins, rougher runs with fewer k-points give the states these energies in meV per Fe or Mn atom, by the share of Mn–Mn pairs that are opposed: this order (half at 4.00 Å), −9.9; parallel, 0; 2/3 at 4.00 Å, +24; no moments, +314. With each relaxed and with the full k-points, this state lies 14.0 meV per Fe or Mn atom below parallel spins.", "This order strains the crystal by up to 0.3% and shifts atoms by up to 0.03 Å, which is averaged out in the structure above.", "Band gap (BLYP): none, so it is a metal. The density of states at the Fermi level, averaged over about 0.1 eV, is 0.78 per eV per atom."]}, "run_times": {"this_calculation": ["BLYP single point, 18 runs: from 4 s (4 atoms, 6×6×6 k-mesh, spin-polarised) to 17 s (8 atoms, 972 k-points, spin-polarised) on 4 vCPUs (Intel Xeon), summing to 2.2 min.", "BLYP single point (8 atoms, 2,916 k-points, spin-polarised): 10 s on 16 vCPUs (Intel Xeon).", "BLYP relaxation, 2 runs (4 atoms, spin-polarised): 8 s (1,024 k-points, 4 steps) and 10 s (17×17×17 k-mesh, 2 steps) on 4 vCPUs (Intel Xeon).", "BLYP relaxation, 5 runs (spin-polarised): from 4 s (8 atoms, 392 k-points, 2 steps) to 12 s (4 atoms, 18×18×18 k-mesh, 2 steps) on 16 vCPUs, summing to 41 s.", "BLYP single point (8 atoms, 512 k-points, spin-polarised, light settings): 25 s on 4 vCPUs (Intel Xeon).", "BLYP single point with band energies (8 atoms, 2,916 k-points, bands at 213 k-points, spin-polarised): 12 s on 16 vCPUs (AMD EPYC).", "Together these used 29 vCPU-minutes."]}}